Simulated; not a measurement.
{"formula": "Ir2ZnSn", "space_group": "I4/mmm", "property": "Bader charges", "method": {"name": "r²SCAN, with Bader's analysis of the density", "program": "our DFT code", "known_error": "In our tests on over 100 crystals, our DFT code's and VASP's mean charges of an element differed by 0.01 e in the median, and by about 0.3 e at most, in perchlorates, where our DFT code's match a calculation with all the electrons."}, "notes": ["A Bader charge is not an oxidation state: in a salt it's usually smaller, and in an alloy it also counts how the atoms share the space.", "Our own script averages the atoms' charges, and gives any maximum of the density on a bond between two like atoms of a non-metal or metalloid to those atoms.", "Electrons between the atoms, as in an electride, count as an atom's unless the density has a maximum there.", "The values leave out spin–orbit coupling."], "structure": {"cell": {"a": 4.206, "c": 6.901}, "sites": [["Ir", "4d", 0, 0.5, 0.25], ["Zn", "2a", 0, 0, 0], ["Sn", "2b", 0, 0, 0.5]], "relaxed_in": "r²SCAN", "starting_structure": "a calculated one from the Alexandria database"}, "values": {"mean_charges_e": {"Ir": -0.85, "Zn": 0.65, "Sn": 1.06}, "mean_basin_volumes_Å3": {"Ir": 18.7, "Zn": 10.2, "Sn": 13.5}}, "ground_state": {"method": "r²SCAN", "program": "our DFT code", "energy_above_hull_meV_per_atom": 61, "magnetic_order": "none"}, "run_times": {"this_property": ["Our DFT code, r²SCAN single point with Bader charges (4 atoms, 3,456 k-points): 18 s on 4 vCPUs (AMD EPYC)."]}}